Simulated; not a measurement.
{"formula": "GdB2", "space_group": "P6/mmm", "property": "surface energy and work function", "of": {"face": "(1 0 -1 0)", "termination": "half a plane of Gd, with B at 0.95 Å beneath it as cut"}, "method": {"name": "r²SCAN on a slab", "program": "dft", "known_error": "In our r²SCAN tests on four faces of Fe and Ni, work functions were 0.25 to 1.0 eV too low, and Fe's mean surface energy matched measurement; other magnets' are untested."}, "notes": ["The slab was started in the crystal's magnetic order, and no other was tried at the face.", "The surface stress is rough: in our test on one face of a metal, it went from 0.8 to 1.9 N/m with the mesh and the thickness.", "The moments are sizes, for each element's outermost atoms, however deep those lie. Each is within a sphere whose radius is about 0.4 of its atom's shortest bond, so a change in that bond at the face changes the value by that alone.", "The cut leaves half of one plane on each side, and a face that ends in a whole plane can have very different values.", "The cut breaks 45.9 Gd–B (2.75 Å), 15.3 Gd–Gd (3.30 Å) and 7.6 B–B (1.90 Å) bonds per nm², for the two new faces together.", "The slab is bare and stoichiometric. A learned potential (PET-OMat, with Tb for Gd) chose its cut and starting positions, from which r²SCAN relaxed it. A reconstruction may have been missed, and no other thickness was tried.", "The remaining notes are on the crystal's structure and ground state.", "The measured crystal that matches it was made under high pressure, and may be only metastable at normal pressure.", "r²SCAN can choose the wrong magnetic order in a metal."], "structure": {"cell": {"a": 3.296, "c": 3.966}, "sites": [["Gd", "1a", 0, 0, 0], ["B", "2d", "1/3", "2/3", 0.5]], "relaxed_in": "r²SCAN", "starting_structure": "a measured one from the Crystallography Open Database", "slab": {"atoms": 24, "thickness_A": 11.4, "surface_cell": {"a": 3.3, "b": 7.93, "gamma": 90.0}}}, "values": {"surface_energy_J_per_m2": 2.06, "work_function_eV": 2.73, "tensile_surface_stress_averaged_over_directions_N_per_m": 1.8, "outer_atoms_move_out_from_slab_middle_A": {"Gd": 0.03}, "moment_within_spheres_of_topmost_atoms_μB": {"Gd": 7.05}, "their_moment_within_spheres_in_the_crystal_μB": {"Gd": 7.09}}, "ground_state": {"method": "r²SCAN", "program": "dft", "energy_above_hull_meV_per_atom": 64, "magnetic_order": "ferromagnetic"}, "notes_on_the_results": {"notes": ["Another cut of this face gives 2.22 J/m², as the mean of its two sides."]}, "run_times": {"this_property": ["The learned potential PET-OMat, first guess at the structure, which DFT may not use (3 atoms): 8 s on 4 vCPUs (Intel Xeon).", "The learned potential PET-OMat, screening and relaxations of candidate slabs, 4 runs (at most 96 atoms): from 16 s (1 face) to 1.8 min (12 faces) on 16 vCPUs, summing to 2.9 min.", "r²SCAN relaxation in a fixed cell, 4 runs (spin-polarised, cell with vacuum): from 23 s (15 atoms, 121 k-points, 5 steps) to 31 s (24 atoms, 55 k-points, 5 steps) on 16 vCPUs (AMD EPYC), summing to 1.9 min.", "r²SCAN single point, 5 runs (spin-polarised): from 11 s (6 atoms, 2,890 k-points) to 72 s (15 atoms, 289 k-points, cell with vacuum) on 16 vCPUs, summing to 3.1 min.", "r²SCAN single point, 3 runs (spin-polarised): from 76 s (3 atoms, 5,474 k-points) to 99 s (6 atoms, 2,737 k-points) on 4 vCPUs, summing to 4.4 min.", "Together these used 2.4 vCPU-hours.", "These runs were for 4 cuts of its faces together."]}}